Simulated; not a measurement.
{"formula": "FeGa", "space_group": "R-3m", "property": "electric field gradients and quadrupole couplings", "method": {"name": "r²SCAN", "program": "dft", "known_error": "In our tests on 74 crystals, none a known magnet or with a U, 83 quadrupole couplings lay typically 10% from the measured ones, but small ones can be far off, and in four salts with nearly degenerate d orbitals Fe's Mössbauer splittings were mostly 1.6 to 3 times too large."}, "notes": ["The gradients are for atoms at rest. Vzz is the tensor's principal value of largest size. A coupling is the size of eQVzz/h, for the isotope's tabulated quadrupole moment Q (Stone, IAEA, INDC(NDS)-0833, 2021). A site's number counts its element's sites in the structure's order.", "The gradients are those of the magnetic state, whose order, uneven filling of the orbitals or slight distortion can give a site a gradient or an asymmetry that the structure's symmetry forbids. Where it makes a site's atoms differ, the largest is given. An NQR line leaves out the hyperfine field of that order, which would split it.", "The remaining notes are on the crystal's structure and ground state.", "r²SCAN puts the magnetic metals Cr, Fe and Co too low in energy beside many of their compounds, so one that has been made can seem unstable, most of all where that element is among its competing phases.", "r²SCAN can give a metal moments that are too large, or that the real one lacks, and can choose the wrong order."], "caution": "Some of these results are doubtful; see the notes after them.", "values": {"sites": {"Fe1": {"Vzz_1e21_V_per_m2": -6.44, "asymmetry": 0.0}, "Fe2": {"Vzz_1e21_V_per_m2": 4.55, "asymmetry": 0.48}, "Fe3": {"Vzz_1e21_V_per_m2": -0.63, "asymmetry": 0.84}, "Ga1": {"Vzz_1e21_V_per_m2": -1.61, "asymmetry": 0.0, "Vzz_axis": "along c", "isotope": "69Ga", "quadrupole_coupling_size_MHz": 6.65, "highest_NQR_line_MHz": 3.33}, "Ga2": {"Vzz_1e21_V_per_m2": -9.46, "asymmetry": 0.19, "Vzz_axis": "at 46° to its shortest bond (to Fe)", "isotope": "69Ga", "quadrupole_coupling_size_MHz": 39.1, "highest_NQR_line_MHz": 19.7}, "Ga3": {"Vzz_1e21_V_per_m2": 9.84, "asymmetry": 0.9, "Vzz_axis": "at right angles to c", "isotope": "69Ga", "quadrupole_coupling_size_MHz": 40.7, "highest_NQR_line_MHz": 22.9}}}, "structure": {"cell": {"a": 12.464, "c": 7.7}, "sites": [["Fe", "3a", 0, 0, 0], ["Fe", "18h", 0.0731, 0.9269, 0.251], ["Fe", "18h", 0.1153, 0.8847, 0.5819], ["Ga", "3b", 0, 0, 0.5], ["Ga", "18f", 0.3873, 0, 0], ["Ga", "18h", 0.1163, 0.8837, 0.9256]], "relaxed_in": "r²SCAN", "starting_structure": "a measured one from the Crystallography Open Database"}, "ground_state": {"method": "r²SCAN", "program": "dft", "energy_above_hull_meV_per_atom": 11, "magnetic_order": "ferromagnetic"}, "notes_on_the_results": {"notes": ["By Löwdin's projections, Ga1's p orbital along the axis of Vzz holds 0.96 electrons, and the two across it 0.96 each on average; Ga2's p orbital along the axis of Vzz holds 0.95 electrons, and the two across it 0.71 each on average; Ga3's p orbital along the axis of Vzz holds 0.63 electrons, and the two across it 0.88 each on average. These counts move charge from anions to cations, so they compare only between sites with like neighbours, and to about 0.03 electron. In our tests such counts followed large changes of a gradient, but not always those of about 10%.", "At Fe1, Fe2 and Fe3, a coarser mesh of k-points may change the gradient by up to a quarter, or by 0.04 × 10²¹ V/m² where it is small.", "Where the asymmetry is near 1, Vzz's sign and axis say little."]}, "run_times": {"this_property": ["r²SCAN single point with electric field gradients, 2 runs (26 atoms, spin-polarised): 54 s (175 k-points) and 79 s (7×7×7 k-mesh) on 16 vCPUs (AMD EPYC).", "r²SCAN single point (26 atoms, 256 k-points, spin-polarised): 1.8 min on 16 vCPUs (AMD EPYC).", "Together these used 64 vCPU-minutes."]}}